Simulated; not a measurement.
{"material": "amorphous Si₅₇Mg₃₇Ge₆ oxide", "family": "silicate glasses and oxynitrides", "design": {"base": "Si", "second": "Mg", "second_percent": 37, "third": "Ge", "third_percent": 6, "fourth": null, "fourth_percent": 0, "nitrogen": 0}, "nominal_atomic_percent": {"Ge": 2.28, "Mg": 14.07, "O": 61.98, "Si": 21.67}, "method": "One cell of this glass, which learned potentials quenched from the melt and DFT then relaxed. One cell's values scatter about the glass's. Springs kept the hot anions from pairing. So fast a quench leaves more disorder than a real glass has, and the composition may really crystallise or unmix. VASP then calculated the cells in r²SCAN+rVV10 at one k-point, without spin. A cell counts as relaxed if no force is over 0.15 eV/Å. A learned potential proposes how the ions follow a strain or a field, and directions in which it slides are pinned. That can leave one cell's modulus a fifth too high. The moduli are Voigt's averages, an upper bound. Neighbours are counted within 1.32 times the cation's usual distance to its three nearest anions, and their means are over the cations. The mean bond length averages each kind of bond's median. The formation energy is from the elements' crystals and molecules, whose runs had their own cutoff and k-meshes, with no correction. The electrons' responses are plain r²SCAN's. The spectrum is of independent electrons on a finer mesh, with the empty bands raised by HSE06's shift. Tauc's line is fitted where α is 30,000 to 200,000 per cm, and no gap is given where it ends well below the cells' lowest transitions. The index is at 633 nm, from ε∞ in a finite field, with that spectrum's dispersion.", "check_against_measurements": {"summary": "Against measurements on dense films and bulk glasses of oxides and oxynitrides, this method's mean error, and its root-mean-square error in a change, were: density 1% low and 5% (45 cases); Young's modulus 18% low and 21% (29 cases); index 1% high and 3% (34 cases); dielectric constant κ 3% low and 37% (76 cases); Tauc gap 13% low and 23% (31 cases, and 1 with no value). Over amorphous materials of all sorts, they were 1% high and 2% for 50 bond lengths, and 1% high and 13% for 53 coordination numbers. No formation energy or thermal conductivity was compared.", "properties": {"density": {"bar": "met", "least_change_taken_as_resolved": "12%"}, "Young's modulus": {"bar": "missed, with an error in a change of 21% (23% among films), against a bar of 11% and 64% for predicting no change", "least_change_taken_as_resolved": "26%"}, "refractive index": {"bar": "missed, with an error in a change of 4.1% among films, against a bar of 3.5% and 19% for predicting no change", "least_change_taken_as_resolved": "7%"}, "dielectric constant κ": {"bar": "missed, with an error in a change of 37% (45% among films), against a bar of 15% and 90% for predicting no change", "least_change_taken_as_resolved": "57%"}, "Tauc gap": {"bar": "missed, with an error in a change of 23%, against a bar of 9% and 39% for predicting no change", "least_change_taken_as_resolved": "26%"}, "mean bond length": {"bar": "missed, with an error in a change of 2.7% among films, against a bar of 2% and 22% for predicting no change", "least_change_taken_as_resolved": "4%"}, "mean coordination number": {"bar": "missed, with an error in a change of 13% (15% among films), against a bar of 10% and 69% for predicting no change", "least_change_taken_as_resolved": "17%"}}}, "atoms_in_the_cell": {"Ge": 3, "Mg": 14, "O": 62, "Si": 21}, "density_g_per_cm3": 2.797, "youngs_modulus_gpa": 86.406, "mean_coordination": 4.211, "mean_bond_length_angstrom": 1.796, "formation_energy_ev_per_atom": -2.831, "static_dielectric_constant": 6.849, "refractive_index": 1.583, "tauc_gap_ev": 5.437, "bulk_modulus_gpa": 61.794, "shear_modulus_gpa": 34.1, "electronic_dielectric_constant": 2.472, "hse06_gap_between_levels_at_gamma_ev": 4.965, "failures": [], "structure_from_the_learned_potential": {"cubic_cell_side_angstrom": 10.863, "positions_angstrom": {"Ge": [[7.291, 5.074, 3.702], [0.232, 1.659, 5.825], [1.705, 4.152, 4.85]], "Mg": [[4.625, 7.205, 3.624], [4.852, 8.71, 7.053], [6.923, 10.207, 1.589], [3.104, 0.83, 7.381], [6.77, 8.13, 9.364], [7.566, 7.393, 1.684], [5.205, 2.843, 7.269], [2.329, 5.452, 1.253], [0.134, 2.988, 0.229], [9.507, 8.207, 7.034], [0.361, 9.54, 5.163], [7.217, 2.434, 4.959], [10.195, 4.705, 2.583], [0.388, 1.038, 8.877]], "O": [[1.054, 0.773, 7.058], [8.423, 5.78, 2.58], [4.573, 5.17, 7.023], [6.801, 10.807, 4.539], [0.581, 8.796, 7.046], [9.304, 3.798, 7.409], [10.025, 2.865, 3.368], [9.164, 2.444, 0.002], [9.113, 0.275, 3.284], [4.784, 2.228, 2.67], [1.368, 8.072, 4.543], [3.147, 9.8, 7.063], [4.362, 5.273, 0.726], [2.807, 6.491, 2.934], [2.76, 0.547, 1.719], [0.71, 5.304, 3.953], [5.865, 3.178, 0.521], [4.198, 7.316, 10.196], [0.654, 3.327, 5.92], [0.82, 9.552, 1.561], [9.45, 10.679, 10.435], [7.098, 0.885, 9.745], [5.243, 2.822, 5.261], [1.365, 0.341, 10.333], [5.705, 9.658, 8.721], [4.948, 8.873, 4.909], [3.091, 2.802, 7.538], [0.198, 7.121, 2.409], [10.029, 8.094, 0.16], [2.301, 5.099, 8.438], [2.494, 5.421, 5.689], [2.113, 8.739, 9.2], [0.27, 1.236, 1.697], [7.751, 8.968, 2.959], [3.381, 3.389, 10.168], [0.495, 0.706, 4.347], [0.986, 2.879, 9.29], [3.344, 9.199, 0.736], [9.188, 9.407, 5.301], [2.758, 2.968, 4.119], [5.854, 7.215, 7.933], [9.335, 1.605, 5.955], [6.668, 6.579, 10.703], [9.293, 1.391, 8.511], [1.721, 7.271, 0.375], [5.496, 4.597, 9.215], [7.02, 3.395, 3.069], [7.152, 5.042, 7.375], [8.686, 8.623, 8.787], [7.088, 1.184, 1.731], [8.158, 4.359, 5.118], [5.444, 7.48, 1.857], [4.803, 1.205, 8.405], [5.04, 10.195, 2.545], [4.145, 0.612, 4.658], [9.311, 6.399, 6.526], [3.031, 7.349, 7.243], [0.716, 4.467, 1.219], [5.008, 0.163, 0.081], [7.593, 8.983, 0.235], [7.131, 2.25, 6.996], [5.916, 5.913, 4.189]], "Si": [[4.039, 10.543, 1.271], [2.09, 8.693, 7.564], [5.637, 0.256, 9.383], [8.264, 9.982, 4.097], [1.358, 6.834, 3.591], [4.803, 4.037, 10.564], [2.391, 3.483, 8.824], [6.243, 2.476, 1.942], [8.633, 1.215, 10.061], [0.446, 8.048, 1.126], [5.221, 6.701, 0.487], [1.31, 0.163, 1.027], [8.997, 9.124, 10.28], [4.221, 2.227, 4.189], [2.87, 8.175, 10.473], [8.572, 5.028, 6.596], [5.821, 5.635, 7.96], [5.222, 10.297, 4.223], [8.683, 2.307, 7.304], [3.052, 5.727, 7.148], [10.321, 1.343, 3.12]]}}, "structure_relaxed_by_dft": {"cubic_cell_side_angstrom": 10.831, "positions_angstrom": {"Ge": [[7.261, 5.045, 3.701], [0.216, 1.664, 5.795], [1.696, 4.142, 4.819]], "Mg": [[4.595, 7.179, 3.627], [4.84, 8.69, 7.035], [6.89, 10.154, 1.594], [3.086, 0.836, 7.339], [6.745, 8.108, 9.343], [7.554, 7.362, 1.687], [5.178, 2.841, 7.232], [2.323, 5.418, 1.267], [0.11, 3.023, 0.206], [9.487, 8.191, 7.006], [0.38, 9.538, 5.169], [7.211, 2.4, 4.949], [10.151, 4.697, 2.584], [0.384, 1.022, 8.846]], "O": [[1.042, 0.762, 7.022], [8.393, 5.758, 2.576], [4.576, 5.135, 6.999], [6.781, 10.78, 4.53], [0.577, 8.769, 7.039], [9.289, 3.777, 7.398], [10.007, 2.865, 3.378], [9.116, 2.47, 0.003], [9.09, 0.267, 3.268], [4.784, 2.191, 2.649], [1.393, 8.076, 4.539], [3.141, 9.781, 7.039], [4.352, 5.242, 0.742], [2.791, 6.465, 2.927], [2.745, 0.557, 1.728], [0.685, 5.307, 3.954], [5.857, 3.158, 0.508], [4.194, 7.28, 10.172], [0.65, 3.329, 5.908], [0.814, 9.535, 1.556], [9.421, 10.66, 10.428], [7.068, 0.883, 9.701], [5.237, 2.815, 5.23], [1.389, 0.335, 10.283], [5.665, 9.626, 8.704], [4.936, 8.834, 4.908], [3.069, 2.804, 7.483], [0.181, 7.125, 2.42], [10.0, 8.07, 0.15], [2.29, 5.093, 8.402], [2.511, 5.405, 5.649], [2.117, 8.705, 9.176], [0.253, 1.244, 1.667], [7.726, 8.93, 2.959], [3.365, 3.372, 10.122], [0.503, 0.704, 4.32], [0.966, 2.87, 9.246], [3.34, 9.167, 0.751], [9.172, 9.388, 5.301], [2.744, 2.948, 4.087], [5.846, 7.199, 7.902], [9.284, 1.594, 5.934], [6.664, 6.546, 10.68], [9.264, 1.376, 8.494], [1.717, 7.242, 0.384], [5.487, 4.594, 9.196], [7.008, 3.368, 3.058], [7.153, 5.029, 7.36], [8.654, 8.619, 8.751], [7.099, 1.162, 1.696], [8.145, 4.333, 5.107], [5.432, 7.462, 1.865], [4.772, 1.215, 8.372], [5.028, 10.167, 2.549], [4.121, 0.605, 4.655], [9.306, 6.383, 6.497], [3.039, 7.33, 7.211], [0.702, 4.466, 1.232], [4.985, 0.176, 0.084], [7.562, 8.952, 0.233], [7.093, 2.247, 6.988], [5.882, 5.884, 4.189]], "Si": [[4.022, 10.521, 1.279], [2.091, 8.667, 7.541], [5.603, 0.264, 9.354], [8.245, 9.95, 4.093], [1.348, 6.83, 3.593], [4.788, 4.016, 10.53], [2.37, 3.476, 8.779], [6.245, 2.448, 1.922], [8.593, 1.224, 10.047], [0.443, 8.028, 1.124], [5.214, 6.669, 0.5], [1.306, 0.174, 1.013], [8.968, 9.106, 10.249], [4.21, 2.213, 4.165], [2.87, 8.145, 10.452], [8.57, 5.008, 6.577], [5.82, 5.619, 7.936], [5.2, 10.262, 4.223], [8.646, 2.295, 7.294], [3.057, 5.709, 7.113], [10.292, 1.343, 3.099]]}}, "run_times": ["melt and quench on the learned potential PET-MAD-S 1.6 (with VASP's single points, to correct its pressure), 6 runs (97 to 100 atoms): 4,791 to 7,715 s each on 4 vCPUs (AMD EPYC).", "r²SCAN+rVV10 relaxation in VASP, 6 runs (97 to 100 atoms): 326 to 623 s each on 16 vCPUs (AMD EPYC, Intel Xeon).", "r²SCAN response to a field in VASP, 4 runs (100 atoms): 896 to 1,931 s each on 16 vCPUs (AMD EPYC).", "r²SCAN+rVV10 force constants in VASP, 4 runs (100 atoms): 839 to 1,338 s each on 16 vCPUs (AMD EPYC).", "r²SCAN+rVV10 elastic constants in VASP, 6 runs (97 to 100 atoms): 1,202 to 2,142 s each on 16 vCPUs (AMD EPYC, Intel Xeon).", "HSE06 levels in VASP, 4 runs (100 atoms): 109 to 216 s each on 16 vCPUs (AMD EPYC).", "r²SCAN optical spectrum in VASP, 4 runs (100 atoms): 380 to 571 s each on 16 vCPUs (AMD EPYC, Intel Xeon)."]}